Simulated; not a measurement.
{"formula": "Ca2ScGaS5", "space_group": "Cmc2_1", "property": "Bader charges", "method": {"name": "r²SCAN, with Bader's analysis of the density", "program": "our DFT code", "known_error": "In our tests on over 100 crystals, our DFT code's and VASP's mean charges of an element differed by 0.01 e in the median, and by about 0.3 e at most, in perchlorates, where our DFT code's match a calculation with all the electrons."}, "notes": ["Sites are numbered by element in the order of the structure's list, and are given only where an element's atoms differ by 0.05 e or more.", "A Bader charge is not an oxidation state: in a salt it's usually smaller, and in an alloy it also counts how the atoms share the space.", "Our own script averages the atoms' charges, and gives any maximum of the density on a bond between two like atoms of a non-metal or metalloid to those atoms.", "The remaining notes are on the crystal's structure and ground state.", "The gap in r²SCAN is typically 20 to 30% too narrow, by our tests."], "values": {"mean_charges_e": {"Ca": 1.55, "Sc": 1.87, "Ga": 1.29, "S": -1.25}, "charges_of_unlike_sites_e": {"S1": -1.04, "S2": -1.35, "S3": -1.26, "S4": -1.4, "S5": -1.21}, "mean_basin_volumes_Å3": {"Ca": 13.7, "Sc": 10.1, "Ga": 11.7, "S": 28.1}}, "structure": {"cell": {"a": 3.762, "b": 16.899, "c": 11.946}, "sites": [["Ca", "4a", 0, 0.1141, 0], ["Ca", "4a", 0, 0.1299, 0.3563], ["Sc", "4a", 0, 0.2108, 0.6486], ["Ga", "4a", 0, 0.4425, 0.2409], ["S", "4a", 0, 0.0482, 0.6309], ["S", "4a", 0, 0.289, 0.0045], ["S", "4a", 0, 0.3119, 0.3007], ["S", "4a", 0, 0.3567, 0.6725], ["S", "4a", 0, 0.497, 0.9045]], "relaxed_in": "r²SCAN", "starting_structure": "a calculated one from the Alexandria database"}, "ground_state": {"method": "r²SCAN", "program": "our DFT code", "energy_above_hull_meV_per_atom": 31, "magnetic_order": "none"}, "run_times": {"this_property": ["Our DFT code, r²SCAN single point with Bader charges (18 atoms, 120 k-points): 41 s on 4 vCPUs (AMD EPYC)."]}}